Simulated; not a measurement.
{"material": "AgMg(110) on HfC(110) (rock salt structure)", "family": "metal films on conducting carbides and nitrides", "design": {"metal": "AgMg(110)", "substrate": "HfC(110)"}, "interface": "AgMg(110) on HfC(110) (rock salt structure)", "metal_structure": "caesium chloride", "model": "A clean film on a clean face, at 0 K. It is strained to a common cell with at least six of its atoms to a layer, and never to a smaller one or a multiple of that, even where the two lattices match, so it usually meets the face at many different sites. The work of adhesion is the work to part them, or twice the metal's surface energy if that is less. The contact angle follows from it by the Young–Dupré equation.", "method": "r²SCAN+rVV10 with PAW at 450 eV, in the DFT code. The learned potential PET-MAD searched for the face's reconstruction and the film's placing, and DFT relaxed the lowest that it found, with the ceramic's lower half held and the film's outer layers rigid. There is no dipole correction. The ceramic's surface energy is that of the lowest reconstruction that PET-MAD found in short searches of the face's smallest cell and of larger ones, by r²SCAN+rVV10, with its own PAW datasets and a smooth cutoff centred on 390 eV. It was relaxed on the slab's top, and the underside's share was taken off, so that the value is for a slab with it on both faces. A longer search might lower it. Each material's crystal, the ceramic's surface energy, the metal's and an insulator's band edges were calculated once beforehand, and aren't among this design's timed runs. The crystals and edges are from the DFT code, and a surface energy whose method isn't given above is from the DFT code.", "check_against_measurements": {"summary": "The work of adhesion was compared with published wetting, mostly read at second hand (Samsonov 1980, Xiao 1996, Nicholas 1998, Frage 2002, and others). Nearly all is of liquid drops, whose works were divided by 0.78, the median ratio of the liquids' measured tensions to the calculated surface energies. Only six pairs on these crystals were scored, too few for a verdict. Changes between Ag, Cu, Co and Ni on TiN were 0.89 J/m² off, against 1.68 for predicting none. The one change of substrate was 2.7 J/m² off, against a single doubtful angle for Co on ZrN, so the least change is supported only for a change of metal. On TiN and TiC, Ag, Cu, Co and Sn came out 0.5 to 1.2 J/m² too high. Pairs that reacted in the laboratory or were disputed were left out, though some are allowed here, such as Co on TiC. The angle was not scored, and the height is unchecked. Those six are all on the rock salt structure. Two that were found later, Cu on Mo₂C and Ag on Ti₂SnC, were missed by 0.1 and 0.2 J/m². The second was calculated to wet fully, so its value is just twice silver's surface energy. The other structures are unchecked, as are films of Sb, Bi and compounds.", "properties": {"work of adhesion": {"bar": "missed, with an error in a change of 1.30 J/m² where at most 0.45 was allowed, on 4 independent changes where 8 were needed", "least_change_taken_as_resolved": "1.5 J/m²"}}}, "warnings": ["The film is perfectly ordered, and none of its elements is let gather at a face. Its contact angle is only formal."], "caution": "Some of these results are doubtful; see the notes after them.", "work_of_adhesion_J_per_m2": null, "work_to_part_J_per_m2": null, "work_to_part_before_sides_relax_J_per_m2": null, "work_to_part_by_PET_MAD_J_per_m2": null, "given_back_as_sides_relax_J_per_m2": null, "contact_angle_degrees": null, "metal_surface_energy_J_per_m2": 1.09, "ceramic_surface_energy_mean_of_both_faces_J_per_m2": 3.9, "first_layer_above_highest_ceramic_atom_angstrom": 2.1, "first_layer_to_nearest_ceramic_atom": {"Ag–C": {"least_angstrom": 3.56, "mean_angstrom": 3.59, "film_atoms": 3, "film_atoms_near_the_least": 3, "near_means_within_angstrom": 0.35}, "Ag–Hf": {"least_angstrom": 2.84, "mean_angstrom": 2.89, "film_atoms": 3, "film_atoms_near_the_least": 3, "near_means_within_angstrom": 0.35}, "Mg–C": {"least_angstrom": 2.21, "mean_angstrom": 2.21, "film_atoms": 3, "film_atoms_near_the_least": 3, "near_means_within_angstrom": 0.35}, "Mg–Hf": {"least_angstrom": 3.16, "mean_angstrom": 3.17, "film_atoms": 3, "film_atoms_near_the_least": 3, "near_means_within_angstrom": 0.35}}, "in_the_top_angstrom_of_a_cell_of_the_bare_face": "1 C and 1 Hf, for the reconstruction under the film", "area_angstrom2": 45.5, "film_principal_strains": [-0.0041, -0.0041], "angle_as_laid_between_film_shortest_in_plane_bond_and_face_shortest_repeat_degrees": 15.8, "k_mesh": [5, 3, 1], "crystals": ["AgMg is indexed in Pm-3m, with a = 3.288 Å, as DFT relaxed it. It started from the Crystallography Open Database's entry 1509456, which PET-MAD relaxed first."], "structure_relaxed_by_PET_MAD": {"cell_angstrom": [[3.274, 4.63, 0.0], [-6.548, 4.63, 0.0], [0.0, 0.0, 27.001]], "elements": ["C", "C", "C", "Hf", "Hf", "Hf", "C", "C", "C", "Hf", "Hf", "Hf", "C", "C", "C", "Hf", "Hf", "Hf", "C", "C", "C", "Hf", "Hf", "Hf", "C", "C", "C", "Hf", "Hf", "Hf", "Mg", "Mg", "Mg", "Ag", "Ag", "Ag", "Mg", "Mg", "Mg", "Ag", "Ag", "Ag", "Mg", "Mg", "Mg", "Ag", "Ag", "Ag", "Mg", "Mg", "Mg", "Ag", "Ag", "Ag"], "positions_angstrom": [[-3.274, 6.945, 5.5], [0.0, 2.315, 5.5], [0.0, 6.945, 5.5], [-3.274, 4.631, 5.58], [-0.0, 0.001, 5.58], [-0.0, 4.631, 5.58], [-1.638, 4.631, 7.022], [-4.912, 4.631, 7.022], [1.637, 4.631, 7.022], [-1.637, 6.946, 7.056], [1.637, 2.316, 7.056], [-1.637, 2.316, 7.056], [-3.274, 6.945, 8.716], [-0.0, 2.315, 8.716], [-3.274, 2.315, 8.716], [-3.274, 4.63, 8.716], [0.0, 0.0, 8.716], [0.0, 4.63, 8.716], [-1.637, 4.628, 10.392], [-4.92, 4.629, 10.39], [1.631, 4.629, 10.394], [-1.64, 6.943, 10.377], [1.632, 2.314, 10.377], [-1.638, 2.316, 10.382], [-3.269, 6.942, 11.977], [0.003, 2.314, 11.993], [0.007, 6.943, 11.983], [-3.281, 4.628, 11.865], [-0.007, -0.002, 11.883], [0.005, 4.631, 11.88], [-1.594, 6.9, 13.519], [-4.869, 6.938, 13.517], [-4.88, 11.605, 13.55], [-3.079, 4.632, 14.715], [-2.738, 9.243, 14.714], [-2.63, 13.878, 14.731], [-1.425, 4.062, 16.79], [-2.872, 6.935, 16.69], [-4.256, 9.92, 16.889], [-1.252, 9.256, 17.055], [-5.6, 7.262, 16.636], [-0.13, 6.719, 16.382], [-0.671, 7.696, 19.176], [-5.036, 6.153, 19.176], [-6.128, 9.24, 19.176], [-2.308, 5.381, 19.176], [-3.399, 8.468, 19.176], [-4.49, 11.555, 19.176], [-1.762, 3.838, 21.501], [-2.854, 6.924, 21.501], [-3.945, 10.011, 21.501], [-1.216, 9.24, 21.501], [-5.582, 7.696, 21.501], [-0.125, 6.153, 21.501]]}, "structure_relaxed_by_DFT": {"cell_angstrom": [[3.274, 4.63, 0.0], [-6.548, 4.63, 0.0], [0.0, 0.0, 27.001]], "elements": ["C", "C", "C", "Hf", "Hf", "Hf", "C", "C", "C", "Hf", "Hf", "Hf", "C", "C", "C", "Hf", "Hf", "Hf", "C", "C", "C", "Hf", "Hf", "Hf", "C", "C", "C", "Hf", "Hf", "Hf", "Mg", "Mg", "Mg", "Ag", "Ag", "Ag", "Mg", "Mg", "Mg", "Ag", "Ag", "Ag", "Mg", "Mg", "Mg", "Ag", "Ag", "Ag", "Mg", "Mg", "Mg", "Ag", "Ag", "Ag"], "positions_angstrom": [[-3.274, 6.945, 5.5], [0.0, 2.315, 5.5], [0.0, 6.945, 5.5], [-3.274, 4.631, 5.58], [-0.0, 0.001, 5.58], [-0.0, 4.631, 5.58], [-1.638, 4.631, 7.022], [-4.912, 4.631, 7.022], [1.637, 4.631, 7.022], [-1.637, 6.946, 7.056], [1.637, 2.316, 7.056], [-1.637, 2.316, 7.056], [-3.274, 6.945, 8.716], [0.0, 2.315, 8.716], [-3.274, 2.315, 8.716], [-3.274, 4.63, 8.716], [0.0, 0.0, 8.716], [0.0, 4.63, 8.716], [-1.637, 4.628, 10.387], [-4.921, 4.63, 10.387], [1.631, 4.629, 10.391], [-1.639, 6.942, 10.352], [1.632, 2.314, 10.352], [-1.639, 2.317, 10.357], [-3.261, 6.94, 11.984], [0.006, 2.32, 12.009], [0.01, 6.94, 11.994], [-3.283, 4.629, 11.856], [-0.008, -0.006, 11.878], [0.009, 4.63, 11.875], [-1.588, 6.885, 13.521], [-4.855, 6.919, 13.509], [-4.878, 11.632, 13.546], [-3.125, 4.621, 14.696], [-2.726, 9.222, 14.702], [-2.483, 13.889, 14.705], [-1.393, 4.086, 16.71], [-2.846, 6.932, 16.672], [-4.215, 9.952, 16.88], [-1.245, 9.26, 17.036], [-5.566, 7.298, 16.629], [-0.084, 6.72, 16.337], [-0.676, 7.698, 19.138], [-5.041, 6.155, 19.138], [-6.133, 9.242, 19.138], [-2.313, 5.383, 19.138], [-3.404, 8.47, 19.138], [-4.496, 11.557, 19.138], [-1.767, 3.84, 21.462], [-2.859, 6.927, 21.462], [-3.95, 10.014, 21.462], [-1.222, 9.242, 21.462], [-5.587, 7.698, 21.462], [-0.13, 6.155, 21.462]]}, "notes_on_the_results": {"warnings": ["The first layer's atoms have moved sideways against one another by 1.7 Å in rms, so that layer has turned or rearranged under the rest of the film, and the results are for that structure.", "The film wasn't laid on the reconstruction whose surface energy is given, but on a costlier one. On the lower one its height, its structure and any barrier could differ a good deal."], "why_null": "Values of work_of_adhesion_J_per_m2, work_to_part_J_per_m2, work_to_part_before_sides_relax_J_per_m2, work_to_part_by_PET_MAD_J_per_m2, given_back_as_sides_relax_J_per_m2 and contact_angle_degrees that aren't known to be sound are left out."}, "run_times": ["search of a film's placings with PET-MAD (54 atoms): 93 s on 16 vCPUs (AMD EPYC).", "r²SCAN+rVV10 relaxation of a slab, 5 runs (24 to 54 atoms): 21 to 222 s each on 16 vCPUs (AMD EPYC, Intel Xeon)."]}